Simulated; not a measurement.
{"formula": "SrCaPI", "space_group": "R3m", "property": "band gap", "method": {"name": "HSE06, without phonons or spin–orbit coupling, but for the values that name the coupling", "program": "dft", "known_error": "In our tests on 150 semiconductors to which it gave 1 to 4 eV, HSE06 missed the measured gap by 0.3 eV on average, and was up to about 1 eV too narrow in ionic ones."}, "notes": ["The change that spin–orbit coupling makes to the gap is from HSE06 made self-consistent with it.", "Coordinates of k are in the reciprocal axes of the conventional cell."], "structure": {"cell": {"a": 4.393, "c": 22.712}, "sites": [["Sr", "3a", 0, 0, 0], ["Ca", "3a", 0, 0, 0.4621], ["P", "3a", 0, 0, 0.7363], ["I", "3a", 0, 0, 0.2285]], "relaxed_in": "r²SCAN+rVV10", "starting_structure": "a calculated one from the Open Quantum Materials Database"}, "values": {"band_gap_eV": 2.31, "gap_type": "indirect", "valence_top_at": "Γ", "conduction_bottom_at": "zone-boundary point k = (0, 0.5, 1)", "least_direct_gap_eV": 2.53, "least_direct_gap_at": "zone-boundary point k = (0, 0.5, 1)", "band_gap_with_spin_orbit_eV": 2.27, "least_direct_gap_with_spin_orbit_eV": 2.53}, "ground_state": {"method": "r²SCAN+rVV10", "program": "dft", "energy_above_hull_meV_per_atom": 7, "band_gap_eV": 1.87, "band_gap_with_spin_orbit_eV": 1.83, "magnetic_order": "none"}, "run_times": {"this_property": ["HSE06 single point with band energies (4 atoms, 81 k-points, bands at 4 k-points): 13 s on 16 vCPUs (AMD EPYC).", "HSE06 single point (4 atoms, 32 k-points): 7 s on 16 vCPUs (Intel Xeon).", "HSE06+SOC single point (4 atoms, 32 k-points): 23 s on 16 vCPUs (Intel Xeon).", "Together these used 11 vCPU-minutes."]}}